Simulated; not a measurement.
{"step": "CH3CH(CH3)OH* → CH3CH(CH2)OH* + H*", "covered_by": "hfac*, 3 in the cell, or 1.9 a nm²", "abbreviations": {"hfac": "hexafluoroacetylacetonate, C5HO2F6"}, "face": "Ir(111)", "about": "Part of a network of reactions for the thermal atomic layer deposition of Ir on itself. The slab was cut from the crystal at rev-vdW-DF2's lattice (a = 3.859 Å), and is 11.1 Å thick, with its lowest 67% of atoms held. In rev-vdW-DF2's tests of this slab with Cl, CO and an adatom, a finer k-mesh than the energies' moved an energy of adsorption by up to 0.02 eV (1.0%), a wider cell (where the site was the same) by 0.05 eV (2.3%), and more held layers by 0.06 eV (2.9%), where the percentages are of those energies' mean size.", "method": "Plane-wave PAW DFT in our DFT code. rev-vdW-DF2 made the structures and vibrations, from starts that learned potentials proposed, and r²SCAN+rVV10, optB88-vdW and RPBE are single points on those structures. optB88-vdW is close kin to rev-vdW-DF2, so their agreement shows little. RPBE has no dispersion, so it binds large fragments too weakly, to the slab and to each other. A star marks what is adsorbed. Energies are electronic, with no zero-point energy unless they say so. PET-MAD ran with D3 dispersion. The slab is Ir150, with its lowest 100 atoms held, in a cell of 1.61 nm² by 30 Å, with a dipole correction. Its k-mesh is 2×2 shifted for structures and 3×3 shifted for energies, which are extrapolated from a Gaussian smearing of 0.2 eV. Each energy had a search for lower electronic states. rev-vdW-DF2's also tested for a magnet, and the other methods have spin only where it found one. In a bond or a structure the slab's atoms are marked (s) and the layer's (l), and z is from the slab's highest atom under the layer alone. Atoms count as bonded within 1.22 times the sum of their covalent radii plus 0.1 Å, and hollows of different stacking aren't told apart. Wavenumbers are with the slab held still, so by the reduced mass the stretch of a bond to one of its atoms is too low, by up to about half where that atom is much the lighter. The layer is held still too, so the stretch of a heavy atom's bond to one of its light atoms can be several times too low. The layer's copies are spectators, and whatever the equation names is added to them. Every structure has that same count, which stay whole on the slab but are arranged anew, and its energy is taken against the layer alone, as its own search arranged it, which needn't be the lowest way. What is added can squeeze the spectators into the rest of a small cell, which can cost more than on a wide face at this coverage. Only a metal atom that is added, bare or in a complex, may bond to spectators, and not if one of its ligands is their like. Any other bond to one counts as another species, and so as another step. Whether such a layer would form, or last at a process's temperature, isn't tested here. Each reactant and product is at its lowest found, in a cell of its own with the whole layer.", "the_layer_alone_in_rev-vdW-DF2": {"copies_by_their_bonds": {"C to 1 Ir (×2); O to 1 Ir (×2)": 3}}, "search": "The learned potential PET-MAD began 18 scans and 40 guesses with the bonds half made, tried tops in 64 further arrangements of the spectators, and refined the lowest. DFT tried 3 of its lowest paths, and a lower one may exist. Moves between sites, of the spectators too, are taken to be faster than the step.", "known_errors": ["Against 15 barriers of small molecules on Ru, Rh, Ir and NiAl, derived from measurements (three are those of functionals that match molecular beams, one of them RPBE), the mean absolute error was 0.41 eV (46% of the mean size) in rev-vdW-DF2, 0.50 (55%) in r²SCAN+rVV10, 0.35 (39%) in optB88-vdW and 0.16 (18%) in RPBE. On average rev-vdW-DF2 put the 7 from the gas 0.56 eV (77%) too low, the 5 splittings on the surface 0.29 eV (31%) too low and the 3 recombinations 0.28 eV (22%) too high. In rev-vdW-DF2, 29 differences between them of over 0.2 eV (0.87 on average) were 58% off, and 86% had the right sign. So rev-vdW-DF2 missed our pass mark (0.2 eV and 25%, with differences under 50% off and 85% right in sign). RPBE met it. Trends between faces are barely tested. No measured case had a halogen, a precursor or a large ligand, or was on Mo or a silicide.", "That check is of clean faces. Among spectators only two values were checked, water's binding among O on Ru and CO's barrier to burning among O on Rh (with 0.44 of a layer, against the measured 0.5), and the mean absolute error was 0.18 eV (20% of the mean size) in rev-vdW-DF2, 0.33 (37%) in r²SCAN+rVV10, 0.18 (21%) in optB88-vdW and 0.27 (30%) in RPBE. These are too few for a pass.", "A lower arrangement may exist. A fragment that is no step's reactant has seldom had such a start.", "Of 161 random states and tops on covered faces, a search twice as long from another seed found one lower by over 0.1 eV for 29 (18%), by 1.12 eV at most, and only a higher one for 25. It found one for 1 of the 2 that had none.", "In 14 random cases with no spin in the narrower cells, VASP's r²SCAN+rVV10 gave the saddles' heights over their two ends within 0.008 eV of this program's on average (1.0% of their mean size), and 0.04 eV at worst."], "outcome": "The top is a saddle that was converged on DFT's forces, with a negative curvature along its mode. DFT relaxations from its two sides gave the structures before and after it. Those could stop at 0.05 eV/Å, so either may be a shelf and no true minimum.", "top_above_the_reactants_eV": {"covered": {"rev-vdW-DF2": 0.64, "r²SCAN+rVV10": 0.59, "optB88-vdW": 0.76, "RPBE": 0.78, "range": "0.19 eV, 27% of their mean size (0.17 eV without RPBE)"}, "clean": {"rev-vdW-DF2": 0.66, "r²SCAN+rVV10": 0.59, "optB88-vdW": 0.78, "RPBE": 0.91}}, "top_above_the_free_molecule_eV": {"covered": {"rev-vdW-DF2": -0.36, "r²SCAN+rVV10": -0.79, "optB88-vdW": -0.39, "RPBE": 1.51, "range": "2.30 eV, 302% of their mean size (0.43 eV without RPBE)", "signs": "differ, but only by RPBE's"}, "clean": {"rev-vdW-DF2": -0.2, "r²SCAN+rVV10": -0.5, "optB88-vdW": -0.13, "RPBE": 0.95}}, "rise_of_the_top_from_the_clean_face_eV": {"rev-vdW-DF2": -0.17, "r²SCAN+rVV10": -0.29, "optB88-vdW": -0.26, "RPBE": 0.57, "range": "0.86 eV, 267% of their mean size (0.12 eV without RPBE)", "signs": "differ, but only by RPBE's"}, "rates": {"about": "By transition-state theory, at kT/h over the highest in free energy of the top and the two sides, with no tunnelling, diffusion or count of equivalent paths. Where two fragments meet, a constant is per site, and is to be multiplied by both coverages. The adsorbate's atoms vibrate harmonically on a rigid slab, with imaginary modes and those under 50 cm⁻¹ raised to that, which understates the entropy of what is loosely bound. They leave out the layer's own vibrations and the entropy of its arrangements. The products apart have no energy here, so no rise to them is counted.", "°C": [200, 300, 400], "forward": {"rev-vdW-DF2_zero_point_change_to_the_top_eV": -0.15, "rev-vdW-DF2_prefactor_over_the_top_at_300_°C_per_s": "3.4e+12", "log10_rate_constant_per_s": {"rev-vdW-DF2": [7.4, 8.3, 9.0], "r²SCAN+rVV10": [7.9, 8.7, 9.4], "optB88-vdW": [6.0, 7.2, 8.0], "RPBE": [5.8, 7.0, 7.9], "range": [2.1, 1.7, 1.5], "range_without_RPBE": [1.9, 1.5, 1.4]}}, "from_the_gas": {"about": "Of an ideal gas that is trapped at every collision, and then either leaves or takes this step, on 15 sites a nm². It assumes a free way to where the path begins, which may be a ready hole in the layer, so the real chance may be orders of magnitude lower.", "collisions_per_site_and_s_at_10_Pa": [10000.0, 9500.0, 8700.0], "log10_chance_per_collision_if_the_way_in_is_free": {"rev-vdW-DF2": [-0.9, -1.5, -2.0], "r²SCAN+rVV10": [0.0, 0.0, 0.0], "optB88-vdW": [-0.6, -1.3, -1.8], "RPBE": [-20.8, -18.0, -16.0], "range": [20.8, 18.0, 16.0], "range_without_RPBE": [0.9, 1.5, 2.0]}}}, "in_rev-vdW-DF2": {"apart": {"CH3CH(CH3)OH*": "O to 1 Ir", "H*": "H to 1 Ir"}, "along_the_path": {"before": {"eV_against_the_top_on_the_structures_mesh": -0.49, "parting_C7–H9_Å": 1.12, "bonded": "O to 1 Ir"}, "top": {"eV_against_the_top_on_the_structures_mesh": 0.0, "parting_C7–H9_Å": 1.48, "bonded": "C to 1 Ir; H to 1 Ir; O to 1 Ir"}, "after": {"eV_against_the_top_on_the_structures_mesh": -0.69, "parting_C7–H9_Å": 3.31, "bonded": "C to 1 Ir; H to 3 Ir; O to 1 Ir"}}, "at_the_top": {"bonds_to_the_slab_Å": {"C7–Ir(s)": [2.29], "H9–Ir(s)": [1.69], "O11–Ir(s)": [2.22]}, "own_bonds_Å": {"C1–C5": 1.52, "C5–C7": 1.51, "C5–O11": 1.47}, "bader_charge_e": 0.24, "bader_charges_e": {"C1": 0.02, "C5": 0.42, "C7": -0.15, "O11": -1.01}, "work_function_eV": {"the_layer_alone": 6.14, "with_it": 5.6}, "wavenumbers_cm-1": "842i 78 120 170 198 216 243 266 422 434 477 552 586 760 797 912 963 1040 1073 1117 1180 1227 1292 1331 1359 1383 1436 1439 1748 2841 2921 2951 3023 3026 3068 3586", "to_the_nearest_spectators_Å": ["H8–O(l) 2.13", "H12–F(l) 2.15", "H12–F(l) 2.23"], "structure_Å": "C1 0.00 0.00 4.25; H2 -0.02 -1.05 4.57; H3 0.88 0.47 4.71; H4 -0.90 0.50 4.63; C5 0.09 0.12 2.74; H6 0.98 -0.43 2.36; C7 0.13 1.56 2.28; H8 1.10 2.03 2.45; H9 -0.88 1.85 1.24; H10 -0.61 2.17 2.84; O11 -1.10 -0.50 2.14; H12 -1.25 -1.38 2.54; Ir(s) 0.24 1.67 0.00; Ir(s) -1.11 -0.71 -0.07; O(l) 3.19 1.93 2.01; F(l) 0.08 -3.05 2.78; F(l) -2.85 -2.47 3.65"}}, "notes": ["Some of the clean face's values are from a cell of another width.", "In RPBE the reactant lies above the free molecule at this structure, so barriers and rates from that state mean little there."], "doubts": ["The barrier to getting through the layer from the gas has no estimate here, and may be what limits this step."], "run_times": ["a search for a fragment's layers with the learned potential PET-MAD (234 atoms): 5,997 s on 16 vCPUs (AMD EPYC).", "anneals by molecular dynamics, and relaxations with a learned potential, and not DFT (192 atoms): 169 s on one shared H100.", "relaxations with a learned potential, and not DFT (192 atoms): 3 s on one shared H100.", "rev-vdW-DF2 relaxation of a slab in our DFT code, 4 runs (192 atoms): 476 to 725 s each on 16 vCPUs (AMD EPYC).", "a run of our DFT code that needed more memory, 2 runs (192 atoms): 425 to 481 s each on 16 vCPUs (AMD EPYC).", "a run of our DFT code that needed more memory (192 atoms): 1,212 s on 32 vCPUs (AMD EPYC).", "rev-vdW-DF2 single point on a slab in our DFT code, with a search for lower electronic states (192 atoms): 1,584 s on 60 vCPUs (Intel Xeon).", "a search for a fragment's poses with the learned potential PET-MAD (162 atoms): 1,286 s on 16 vCPUs (Intel Xeon).", "a search for a step's saddles with the learned potential PET-MAD, 2 runs (162 to 204 atoms): 1,640 to 2,057 s each on 16 vCPUs (AMD EPYC, Intel Xeon).", "a search for a fragment's poses among spectators with the learned potential PET-MAD (204 atoms): 1,410 s on 16 vCPUs (AMD EPYC).", "rev-vdW-DF2 search for a saddle and its ends in our DFT code, with the learned potential PET-MAD choosing the steps (204 atoms): 7,975 s on 16 vCPUs (Intel Xeon).", "rev-vdW-DF2 single point on a slab in our DFT code, with a search for lower electronic states, 2 runs (192 to 204 atoms): 1,171 to 1,284 s each on 32 vCPUs (AMD EPYC).", "r²SCAN+rVV10 single point on a slab in our DFT code, with a search for lower electronic states (192 atoms): 1,039 s on 16 vCPUs (AMD EPYC).", "optB88-vdW single point on a slab in our DFT code, with a search for lower electronic states (192 atoms): 357 s on 16 vCPUs (AMD EPYC).", "RPBE single point on a slab in our DFT code, with a search for lower electronic states (192 atoms): 304 s on 16 vCPUs (AMD EPYC).", "rev-vdW-DF2 single point on a slab in our DFT code, with a search for lower electronic states (192 atoms): 203 s on 16 vCPUs (AMD EPYC).", "r²SCAN+rVV10 single point on a slab in our DFT code, with a search for lower electronic states (204 atoms): 520 s on 32 vCPUs (AMD EPYC).", "optB88-vdW single point on a slab in our DFT code, with a search for lower electronic states (204 atoms): 200 s on 32 vCPUs (Intel Xeon).", "RPBE single point on a slab in our DFT code, with a search for lower electronic states (204 atoms): 161 s on 32 vCPUs (AMD EPYC).", "rev-vdW-DF2 force constants of an adsorbate by finite differences in our DFT code, 2 runs (204 atoms): 3,067 to 5,834 s each on 16 vCPUs (Intel Xeon)."]}